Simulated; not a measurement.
{"formula": "BaPdSn2Si", "space_group": "I4mm", "property": "relaxed structure and formation energy", "method": {"name": "r²SCAN", "program": "dft", "known_error": "On alloys and other crystals with few anions or none in our tests, it missed measured formation enthalpies by 0.05 eV per atom and volumes by 1.5% on average. Its competing phases and elements may have used any of our builds. Put on one zero, their energies agreed within 0.13 meV per atom in nine of ten, but about one magnetic run in fifty ended in another state."}, "notes": ["A learned potential took the relaxation's first steps, and DFT finished it. No distortion of lower symmetry was looked for, except any that an order of spins or orbitals brings, so the crystal may be unstable against one.", "The values with spin–orbit coupling rest on a further run, with no atom moved. All the others leave it out.", "The hull is built from a list of measured and predicted phases of these elements, in the same method. Most of those were relaxed by a learned potential and then loosely by DFT, which in a few left the potential's cell as it was.", "In our tests the cohesive energies of 22 transition metals missed by 0.4 eV per atom on average, and a compound carries its elements' errors in proportion.", "The states at the Fermi level are averaged over about 0.1 eV.", "Our list of phases has no other structure of this formula, so none was compared.", "r²SCAN puts grey tin, the reference for Sn, about 0.1 eV per atom too far below white tin, the metal (against the real difference in Mehl et al., arXiv:2010.07168). So a metal's formation energy can be about 0.1 eV too high for each Sn atom, as our fit to measured intermetallics also finds, with a wide scatter. That changes its energy above the hull only where elemental Sn is a competing phase."], "structure": {"cell": {"a": 4.753, "c": 10.87}, "sites": [["Ba", "2a", 0, 0, 0], ["Pd", "2a", 0, 0, 0.368], ["Sn", "4b", 0, 0.5, 0.2441], ["Si", "2a", 0, 0, 0.5899]], "relaxed_in": "r²SCAN", "before_relaxation": {"source": "a calculated one from the Open Quantum Materials Database", "space_group": "I4mm", "cell": {"a": 4.754, "c": 10.96}, "sites": [["Ba", "2a", 0, 0, 0], ["Pd", "2a", 0, 0, 0.3719], ["Sn", "4b", 0, 0.5, 0.2445], ["Si", "2a", 0, 0, 0.5926]]}}, "values": {"formation_energy_eV_per_atom": -0.59, "energy_above_hull_meV_per_atom": 45, "cohesive_energy_eV_per_atom": 4.05, "band_gap_eV": 0.0, "states_at_fermi_level_per_eV_per_atom": 0.32, "unenhanced_sommerfeld_coefficient_mJ_per_K2_per_mol_of_atoms": 0.75, "density_g_per_cm3": 6.89, "volume_Å3_per_atom": 24.56, "magnetic_order": "none", "formation_energy_with_spin_orbit_eV_per_atom": -0.588, "band_gap_with_spin_orbit_eV": 0.0, "states_at_fermi_level_with_spin_orbit_per_eV_per_atom": 0.32, "dimensions_of_bonding": 3, "is_polar": true, "nearest_neighbours_Å": {"Pd–Si": 2.41, "Pd–Sn": 2.73, "Ba–Si": 3.5}, "neighbours": {"Ba": "4 Si at 3.50 Å, 8 Sn (4 at 3.56 and 4 at 3.66 Å) and 4 Pd at 3.65 Å", "Pd": "1 Si at 2.41 Å, 4 Sn at 2.73 Å and 4 Ba at 3.65 Å", "Sn": "2 Pd at 2.73 Å, 2 Si at 2.91 Å, 4 Sn at 3.36 Å and 4 Ba (2 at 3.56 and 2 at 3.66 Å) [distorted cuboctahedron]", "Si": "1 Pd at 2.41 Å, 4 Sn at 2.91 Å and 4 Ba at 3.50 Å"}, "lowest_mixture_of_other_formulas": [{"formula": "BaPdSn3", "space_group": "I4mm", "share_of_atoms": 0.5, "formation_energy_eV_per_atom": -0.674, "structure_is_from": "the Materials Project"}, {"formula": "BaPd2Si2", "space_group": "C2/c", "share_of_atoms": 0.25, "formation_energy_eV_per_atom": -0.771, "structure_is_by_analogy": true}, {"formula": "BaSn2", "space_group": "P-3m1", "share_of_atoms": 0.15, "formation_energy_eV_per_atom": -0.696, "structure_is_from": "the Materials Project"}, {"formula": "Si", "share_of_atoms": 0.1}], "energy_above_that_mixture_meV_per_atom": 45}, "notes_on_the_results": {"notes": ["The formation energy is relative to bcc Ba, fcc Pd (ferromagnetic in r²SCAN, unlike the real metal; the moments lower that metal by about 10 meV per Pd atom), grey Sn and diamond Si.", "No moments survive from a start with parallel spins."]}, "run_times": {"relaxation_and_ground_state": ["The learned potential PET-MAD, first guess at the structure, which DFT may not use (5 atoms): 14 s on 4 vCPUs (AMD EPYC).", "r²SCAN single point, 4 runs (5 atoms): from 6 s (256 k-points, light settings) to 16 s (864 k-points) on 4 vCPUs (AMD EPYC), summing to 39 s.", "r²SCAN relaxation (5 atoms, 400 k-points, 5 steps): 16 s on 4 vCPUs (AMD EPYC).", "r²SCAN single point with band energies (5 atoms, 400 k-points, bands at 153 k-points): 21 s on 4 vCPUs (AMD EPYC).", "r²SCAN single point with density of states (5 atoms, 147 k-points, 1,176-point k-mesh for the density of states): 16 s on 4 vCPUs (AMD EPYC).", "r²SCAN+SOC single point with density of states (5 atoms, 147 k-points, 1,176-point k-mesh for the density of states): 15 s on 16 vCPUs (AMD EPYC).", "Together these used 11 vCPU-minutes."]}}